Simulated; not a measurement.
{"formula": "CsNbF6", "space_group": "R-3", "property": "lattice thermal conductivity", "of": {"temperature_K": 600}, "method": {"name": "the phonons' Boltzmann equation with three-phonon, four-phonon and isotope scattering, and wave-like tunnelling between branches, on forces from r²SCAN", "program": "The DFT code, phono3py 4.13 and FourPhonon 1.3, with our own scripts for the force constants", "known_error": "In our tests near 300 K, some in PBEsol, crystals that were too anharmonic for this method or had imaginary modes came out at 0.3 to 4 times the measured value."}, "notes": ["Wavevectors q are in the reciprocal axes of the conventional cell.", "The remaining notes are on the crystal's structure and ground state.", "The gap of a halide in r²SCAN is typically 25 to 35% too narrow, by our tests."], "caution": "Some of these results are doubtful; see the notes after them.", "structure": {"cell": {"a": 7.869, "c": 8.106}, "sites": [["Cs", "3a", 0, 0, 0], ["Nb", "3b", 0, 0, 0.5], ["F", "18f", 0.0502, 0.2162, 0.6381]], "relaxed_in": "r²SCAN", "starting_structure": "a measured one from the Crystallography Open Database"}, "values": {"conductivity_W_per_m_K": null}, "ground_state": {"method": "r²SCAN", "program": "dft", "energy_above_hull_meV_per_atom": 0, "magnetic_order": "none"}, "notes_on_the_results": {"notes": ["The conductivity isn't settled, since at 600 K the calculated widths of its phonons are on average 63.7% of their frequencies, counting none as over 100%, and we trust this perturbation theory only up to 8%. Without four-phonon scattering, whose calculated rates are unsure once they are so high, the mean width would be 19.6%. The fitted force constants give no imaginary phonon.", "The solution itself came to 0.91 W/(m K), as a mean over directions. That and the figures below may be far off, and count as no values. In our tests, crystals that were too anharmonic mostly came out at 0.4 to 0.9 times their measured conductivities, but CuI at 4 times. The force constants were fitted to the forces in 170 randomly displaced supercells, with Born charges found by perturbation theory with r²SCAN.", "By direction, the solution came to 0.86 W/(m K) in the plane of a and b, and 0.99 along c.", "The heat capacity is 2.17 MJ/(m³ K). In displacements as large as classical thermal motion's, the cubic forces are 29% of the harmonic ones. The strongest bonds set that figure, which says little of a loosely held atom. Over all the modes, most of which carry little heat, the phonons' widths are on average 63.7% of their frequencies, and would be 19.6% without four-phonon scattering. Four-phonon collisions make 63% of the scattering of those that carry the heat.", "Half of the heat is carried by phonons below 27 cm⁻¹, and nine tenths below 255, in a spectrum that reaches 681 and whose widest gap runs from 273 to 550. Half is carried by free paths of over 0.74 nm, in modes that hold 1.7% of the heat capacity. Half is carried by phonons that are faster than 1.8 km/s, and half by those that live longer than 0.42 ps. These medians follow whichever modes still carry the heat, so more scattering can raise them.", "By frequency, in steps of 100 cm⁻¹ from zero, the shares of the heat are 85, 0, 6, 0, 0, 1 and 8%. By branch, counted from the lowest at each wavevector, the first 6 carry 36, 22, 22, 2, 1 and 1%, and the other 18 together 16%.", "These are the 8 modes with the largest shares of the heat on this mesh of 1,701 wavevectors, each with its number of equivalent wavevectors, its frequency, speed and lifetime, and their joint share: branch 3 at q = (1/9, 0, 0), ×6, 15 cm⁻¹, 2.7 km/s, 2.4 ps, 4.0%; branch 2 at q = (1/9, 0, 0), ×6, 9 cm⁻¹, 1.7 km/s, 4.7 ps, 3.0%; branch 1 at q = (0, 1/9, 1/7), ×6, 10 cm⁻¹, 1.6 km/s, 3.3 ps, 1.7%; branch 3 at q = (1/9, 0, 1/7), ×6, 18 cm⁻¹, 2.2 km/s, 1.6 ps, 1.6%; branch 3 at q = (0, 1/9, 1/7), ×6, 18 cm⁻¹, 2.2 km/s, 1.1 ps, 1.2%; branch 1 at q = (1/9, 0, 1/7), ×6, 10 cm⁻¹, 1.7 km/s, 2.0 ps, 1.2%; branch 3 at q = (1/9, 1/9, 0), ×6, 26 cm⁻¹, 2.6 km/s, 0.96 ps, 1.2%; branch 2 at q = (1/9, 0, 1/7), ×6, 15 cm⁻¹, 1.9 km/s, 1.2 ps, 0.9%. The modes nearest Γ also stand for the longer waves that the mesh misses, so their shares, and those of the lowest frequencies, depend on the mesh. The four-phonon rates are sampled at random, so the lifetime and share of a mode that is scattered mostly that way can be far off.", "It would be 35% higher without four-phonon scattering, the same with one isotope of each element, and the same by relaxation times. Tunnelling between modes gives 92% of it, or 0.83 W/(m K), which is left out of the shares of the heat above. In grains of 100 nm, whose walls scatter every phonon, it is 0.90 W/(m K), or 99% as much. That includes 0.83 W/(m K) of tunnelling, which was calculated again with the walls' scattering added to the modes' widths. Of the heat in those grains, tunnelling aside, half is carried below 27 cm⁻¹ and nine tenths below 257, and the lowest three branches carry 80%. With tunnelling, the conductivity within such a grain is 0.86 W/(m K) along a, 0.86 along b and 0.99 along c. Tunnelling isn't calculated again for the mean values without four-phonon scattering and with one isotope of each element, but is held at 0.83 W/(m K).", "By the fitted force constants, the lowest optical mode at Γ is 67 cm⁻¹, moving the atoms mostly along c, with 60% of its kinetic energy on Cs, 26% on F and 13% on Nb; and the lowest mode of the waves that double the cell, at q = (0, 1/2, 1), is 21 cm⁻¹, moving the atoms mostly along c, with 42% of its kinetic energy on Cs, 31% on F and 27% on Nb. Under 40 cm⁻¹ the fit can be off by tens of cm⁻¹, and can hide a weak instability. A mode can be low because its atoms are heavy, so these shares needn't show which atom is held most loosely.", "At 600 K its phonons are strongly damped. Heat then also shifts their frequencies, which is left out, and can change the value by a third or more.", "A separate calculation of its harmonic spectrum, by frozen waves, found no imaginary mode at its own wavevectors."]}, "run_times": {"this_property": ["Drawing of randomly displaced supercells: 2 s on 4 vCPUs (Intel Xeon).", "r²SCAN single point, 172 runs: from 6 s (32 atoms, 4 k-points) to 26 s (40 atoms, 9 k-points) on 4 vCPUs, summing to 41 min.", "r²SCAN single point, 2 runs (40 atoms, 12 k-points): 10 to 11 s each on 16 vCPUs (AMD EPYC).", "r²SCAN DFPT permittivity and Born charges with their ground state (8 atoms, 81 k-points, further k-points of its own for the field's response): 6 s on 16 vCPUs (AMD EPYC).", "phono3py and FourPhonon, phonon Boltzmann transport with three-phonon scattering and randomly sampled four-phonon processes, after a fit of force constants to given forces (8 atoms, 1,701 three-phonon q-points): 5.0 min on 16 vCPUs (Intel Xeon).", "Together these used 4.1 vCPU-hours."]}}